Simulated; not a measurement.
{"formula": "Tl4Dy3TmS8", "space_group": "R-3m", "property": "effective masses", "method": {"name": "r²SCAN+rVV10 without spin–orbit coupling or phonons, as the bare bands' conductivity masses, averaged over each edge's carriers at 300 K", "program": "Our DFT code and BoltzTraP2 26.3.1", "known_error": "We have no test with 4f electrons in the core, and in our tests against HSE06 with spin–orbit coupling, r²SCAN's mean masses were 8% off for the electrons of 12 semiconductors and 13% off for the holes of nine, which were mostly too light."}, "notes": ["A carrier's mass is the harmonic mean over directions.", "The distance to the next band is the least at one k-point, among the states within 0.1 eV of the edge.", "Spin–orbit coupling on its heavy atoms can change the masses markedly.", "Real 4f levels, which are left out, can lie within the gap, and then take the place of a band edge.", "The calculated cell is nearly 4 copies of a smaller one. That folds the bands, so the next band can be the same one, brought from another wavevector.", "The remaining notes are on the crystal's structure and ground state.", "Dy and Tm are calculated as trivalent, with their 4f electrons held in the core, so those moments and levels are left out. Their PAW files are pslibrary's, regenerated with an added f projector that was set by agreement with VASP.", "Tm's empty 4f level may really lie below the conduction band, and narrow the gap.", "The gap in r²SCAN+rVV10 is typically 20 to 30% too narrow, by our tests.", "With spin–orbit coupling a gap in r²SCAN+rVV10 is usually too narrow, so it needn't be nearer the real one than the gap without.", "The ground state's values with spin–orbit coupling are our DFT code's without it, plus the changes that VASP finds in r²SCAN, since our DFT code can't add it with our PAW files that hold 4f electrons in the core."], "caution": "The crystal's structure or ground state is in some doubt; see the notes after the results.", "values": {"electron_mass_mₑ": 0.95, "electron_masses_by_direction_mₑ": {"in the ab plane": 1.2, "along c": 0.68}, "electron_density_of_states_mass_mₑ": 1.7, "effective_density_of_conduction_states_at_300_K_per_cm3": 5.7e+19, "distance_to_the_next_conduction_band_eV": 0.0, "hole_mass_mₑ": 0.36, "hole_masses_by_direction_mₑ": {"in the ab plane": 0.61, "along c": 0.2}, "hole_density_of_states_mass_mₑ": 0.41, "effective_density_of_valence_states_at_300_K_per_cm3": 6.5e+18, "distance_to_the_next_valence_band_eV": 0.81}, "structure": {"cell": {"a": 7.938, "c": 22.381}, "sites": [["Tl", "3a", 0, 0, 0], ["Tl", "9e", 0.5, 0, 0], ["Dy", "9d", 0.5, 0, 0.5], ["Tm", "3b", 0, 0, 0.5], ["S", "6c", 0, 0, 0.2334], ["S", "18h", 0.1651, 0.8349, 0.5663]], "relaxed_in": "r²SCAN+rVV10", "starting_structure": "a calculated one from the Alexandria database"}, "ground_state": {"method": "r²SCAN+rVV10", "program": "our DFT code", "energy_above_hull_meV_per_atom": 1, "magnetic_order_without_4f_moments": "none"}, "notes_on_the_results": {"notes": ["Two bands meet at the conduction bottom, to within 5 meV.", "The remaining notes are on the crystal's structure and ground state.", "The ground state's band edges weren't searched for again with spin–orbit coupling, so its gap with that may be too wide."]}, "run_times": {"this_property": ["Our DFT code, r²SCAN+rVV10 single point with band energies, 6 runs (16 atoms, 25 k-points): from 9 s (bands at 50 k-points) to 43 s (bands at 320 k-points) on 16 vCPUs (Intel Xeon), summing to 2.2 min.", "BoltzTraP2, band interpolation and Boltzmann transport (16 atoms, 7 bands, 257 irreducible k-points): 11 s on 4 vCPUs (Intel Xeon).", "Together these used 37 vCPU-minutes."]}}